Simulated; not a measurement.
{"formula": "Cs2AgIrF6", "space_group": "Fm-3m", "property": "effective masses", "method": {"name": "r²SCAN without spin–orbit coupling or phonons, as the bare bands' conductivity masses, averaged over each edge's carriers at 300 K", "program": "The DFT code and BoltzTraP2 26.3.1"}, "notes": ["The distance to the next band is the least at one k-point, among the states within 0.1 eV of the edge.", "Spin–orbit coupling on its heavy atoms can change the masses markedly.", "Spin–orbit coupling splits a degenerate valence top, and in our tests on nine cubic crystals made the holes' density-of-states mass 1.8 times lighter.", "The remaining notes are on the crystal's structure and ground state.", "r²SCAN puts Cu's and Ag's filled d levels too high, so such a compound's gap is typically 1 to 2 eV too narrow, and can close.", "With spin–orbit coupling a gap in r²SCAN is usually too narrow, so it needn't be nearer the real one than the gap without."], "caution": "Some of these results are doubtful; see the notes after them.", "values": {"electron_mass_mₑ": 0.82, "electron_density_of_states_mass_mₑ": 1.7, "effective_density_of_conduction_states_at_300_K_per_cm3": 5.5e+19, "conduction_bottom_at": "X", "distance_to_the_next_conduction_band_eV": 1.34, "hole_mass_mₑ": 35, "hole_density_of_states_mass_mₑ": 50, "effective_density_of_valence_states_at_300_K_per_cm3": 8.8e+21, "valence_top_at": "X", "distance_to_the_next_valence_band_eV": 0.0}, "structure": {"cell": {"a": 8.898}, "sites": [["Cs", "8c", 0.25, 0.25, 0.25], ["Ag", "4a", 0, 0, 0], ["Ir", "4b", 0.5, 0.5, 0.5], ["F", "24e", 0.272, 0, 0]], "relaxed_in": "r²SCAN", "starting_structure": "a calculated one from the Alexandria database"}, "ground_state": {"method": "r²SCAN", "program": "dft", "energy_above_hull_meV_per_atom": 37, "magnetic_order": "none"}, "notes_on_the_results": {"notes": ["Two bands meet at the valence top, to within 5 meV."], "on_the_method": {"known_error": "We have no test on bands as narrow as its holes', whose masses depend strongly on the functional, and whose real carriers often hop as small polarons."}}, "run_times": {"this_property": ["r²SCAN single point with band energies, 4 runs (10 atoms, 4×4×4 k-mesh): from 6 s (bands at 1 k-point) to 23 s (bands at 55 k-points) on 4 vCPUs (Intel Xeon), summing to 63 s.", "r²SCAN single point with band energies, 2 runs (10 atoms, 4×4×4 k-mesh, bands at 320 k-points): 10 to 20 s each on 16 vCPUs (Intel Xeon).", "BoltzTraP2, band interpolation and Boltzmann transport (10 atoms, 4 bands, 124 irreducible k-points): 4 s on 4 vCPUs (AMD EPYC).", "Together these used 12 vCPU-minutes."]}}